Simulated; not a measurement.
{"formula": "SrMoO4", "space_group": "Cmcm", "property": "lattice thermal conductivity", "of": {"temperature_K": 300}, "method": {"name": "the phonons' Boltzmann equation with three-phonon, four-phonon and isotope scattering, and wave-like tunnelling between branches, on forces from r²SCAN", "program": "The DFT code, phono3py 4.13 and FourPhonon 1.3, with our own scripts for the force constants", "known_error": "In our test of r²SCAN near 300 K on 44 crystals that are bonded in three dimensions, it lay typically 13% above single crystals' measured values and 50% above polycrystals', and one in ten was off by a factor of 2."}, "notes": ["The crystal is taken as perfectly ordered, and any mixing of its elements on one kind of site, as in a solid solution, would usually lower the conductivity, and greatly if their masses differ widely.", "The conductivity is a mean over directions, for the perfect lattice as it is at 0 K, whether or not that survives to this temperature.", "The force constants were fitted to the forces in 118 randomly displaced supercells, with Born charges found by perturbation theory with r²SCAN.", "The strongest bonds set the cubic forces' share, which says little of a loosely held atom.", "The carriers' medians are weighted by the heat that each mode carries, and that of the free path needn't be the product of the other two. These medians follow whichever modes still carry the heat, so more scattering can raise them.", "Branches are counted from the lowest at each wavevector.", "The phonons' mesh has 686 wavevectors, and a listed mode's share of the heat is that of all its equivalent wavevectors together. The modes nearest Γ also stand for the longer waves that the mesh misses, so their shares, and those of the lowest frequencies, depend on the mesh.", "Tunnelling between branches is in the conductivity, and is left out of the shares of the heat and of the medians.", "An element's sites are numbered in the order in which the structure lists them.", "Wavevectors q are in the reciprocal axes of the conventional cell.", "The remaining notes are on the crystal's structure and ground state.", "In a wide-gap oxide of Ti, V, Nb, Ta, Mo or W, the gap in r²SCAN is typically 0 to 15% below the measured edge of absorption, by our tests."], "structure": {"cell": {"a": 7.632, "b": 6.79, "c": 7.669}, "sites": [["Sr", "4c", 0, 0.1236, 0.25], ["Mo", "4c", 0, 0.6313, 0.25], ["O", "8f", 0, 0.2106, 0.5669], ["O", "8g", 0.1847, 0.474, 0.25]], "relaxed_in": "r²SCAN", "starting_structure": "a calculated one from the Open Quantum Materials Database"}, "values": {"conductivity_W_per_m_K": 3.6, "conductivity_by_axis_W_per_m_K": {"a": 4.2, "b": 3.7, "c": 2.9}, "isotopically_pure_conductivity_W_per_m_K": 3.6, "conductivity_in_100_nm_grains_W_per_m_K": 2.9, "conductivity_by_axis_within_one_100_nm_grain_W_per_m_K": {"a": 3.5, "b": 3.0, "c": 2.2}, "frequency_below_which_heat_is_carried_in_100_nm_grains_cm-1": {"50%": 61, "90%": 140}, "percent_of_heat_by_the_lowest_three_branches_in_100_nm_grains": 61, "lattice_thermal_diffusivity_mm2_per_s": 1.9, "isochoric_heat_capacity_MJ_per_m3_K": 1.92, "heat_carriers": {"median_free_path_nm": 12, "median_speed_km_per_s": 2.9, "median_lifetime_ps": 4.1, "percent_of_heat_capacity_that_carries_half_the_heat": 2.8}, "frequency_below_which_heat_is_carried_cm-1": {"50%": 52, "90%": 127}, "percent_of_heat_by_frequency_cm-1": {"0 to 25": 10, "25 to 50": 38, "50 to 75": 22, "75 to 100": 13, "100 to 125": 7, "125 to 150": 3, "150 to 175": 1, "175 to 200": 1, "200 to 225": 0, "over 225": 5}, "percent_of_heat_by_branch": {"1": 25, "2": 26, "3": 15, "4": 13, "5": 4, "6": 3, "7 to 36": 14}, "modes_that_carry_the_most_heat": [{"branch": 2, "at": "q = (0, 0, 1/7)", "equivalent_wavevectors": 2, "frequency_cm-1": 13, "speed_km_per_s": 2.1, "lifetime_ps": 140, "percent_of_heat": 2.0}, {"branch": 2, "at": "q = (0, 1/7, 0)", "equivalent_wavevectors": 2, "frequency_cm-1": 17, "speed_km_per_s": 2.4, "lifetime_ps": 82, "percent_of_heat": 1.7}, {"branch": 4, "at": "q = (0, 0, 1/7)", "equivalent_wavevectors": 2, "frequency_cm-1": 32, "speed_km_per_s": 4.7, "lifetime_ps": 25, "percent_of_heat": 1.7}, {"branch": 1, "at": "q = (1/7, 1/7, 2/7)", "equivalent_wavevectors": 8, "frequency_cm-1": 34, "speed_km_per_s": 4.2, "lifetime_ps": 10, "percent_of_heat": 1.5}, {"branch": 3, "at": "q = (1/7, 0, 1/7)", "equivalent_wavevectors": 4, "frequency_cm-1": 35, "speed_km_per_s": 3.7, "lifetime_ps": 18, "percent_of_heat": 1.4}, {"branch": 3, "at": "q = (1/7, 0, 0)", "equivalent_wavevectors": 2, "frequency_cm-1": 31, "speed_km_per_s": 4.9, "lifetime_ps": 17, "percent_of_heat": 1.3}, {"branch": 2, "at": "q = (1/7, 1/7, 0)", "equivalent_wavevectors": 4, "frequency_cm-1": 31, "speed_km_per_s": 4.0, "lifetime_ps": 14, "percent_of_heat": 1.3}, {"branch": 1, "at": "q = (1/7, 1/7, 0)", "equivalent_wavevectors": 4, "frequency_cm-1": 19, "speed_km_per_s": 2.2, "lifetime_ps": 45, "percent_of_heat": 1.3}], "heat_capacity_weighted_anharmonic_linewidth_percent_of_frequency": 3.7, "cubic_forces_at_classical_thermal_displacements_percent_of_harmonic": 14, "four_phonon_percent_of_heat_carrying_phonons_scattering": 14, "tunnelling_percent_of_conductivity": 8}, "measured": ["Measured on SrMoO4 (tetragonal, I41/a): thermal conductivity 4 W/(m K) (single crystal, along a, 300 K).", "Measured on SrMoO4 (I41/a): thermal conductivity 4.2 W/(m K) (in the basal plane, 300 K).", "Measured on SrMoO4 (tetragonal, I41/a): thermal conductivity 4.2 W/(m K) (single crystal, along c, 300 K).", "Measured on SrMoO4 (I41/a): thermal conductivity 4.04 W/(m K) (in the basal plane, 295 K, quoted from Flournoy and Brixner 1965).", "Measured on SrMoO4 (I41/a): thermal conductivity 4.16 W/(m K) (along c, 295 K, quoted from Flournoy and Brixner 1965)."], "ground_state": {"method": "r²SCAN", "program": "dft", "energy_above_hull_meV_per_atom": 64, "magnetic_order": "none"}, "notes_on_the_results": {"notes": ["The conductivity would be 18% higher without four-phonon scattering, and 2% higher in the relaxation-time approximation.", "Our own correction for the longest sound waves, which phono3py's mesh samples poorly, gives 8% of the conductivity.", "The grains' walls are taken to scatter every phonon. The conductivity in grains includes 0.29 W/(m K) of tunnelling, which was calculated again with the walls' scattering added to the modes' widths. The values by axis within one grain include tunnelling.", "Tunnelling isn't calculated again for the mean values without four-phonon scattering and with one isotope of each element, but is held at 0.29 W/(m K).", "By the fitted force constants, the lowest optical mode at Γ is 32 cm⁻¹, moving the atoms mostly along a, with 40% of its kinetic energy on Mo, 35% on Sr and 24% on O (13% on O1 and 12% on O2); and the lowest mode of the waves that double the cell, at q = (0, 0, 1/2), is 23 cm⁻¹, moving the atoms mostly along a, with 39% of its kinetic energy on Mo, 36% on Sr and 25% on O (13% on O2 and 12% on O1). Under 40 cm⁻¹ the fit can be off by tens of cm⁻¹, and can hide a weak instability. A mode can be low because its atoms are heavy, so these shares needn't show which atom is held most loosely.", "A separate calculation of its harmonic spectrum, by frozen waves, found no imaginary mode at its own wavevectors.", "The remaining notes are on the crystal's structure and ground state.", "The crystal lies 64 meV per atom above another structure of this formula, one from the Materials Project in space group I4_1/a."]}, "run_times": {"this_property": ["Drawing of randomly displaced supercells: 1 s on 4 vCPUs (Intel Xeon).", "r²SCAN single point, 74 runs: from 11 s (36 atoms, 2×2×2 k-mesh) to 33 s (60 atoms, 4 k-points) on 4 vCPUs, summing to 26 min.", "r²SCAN single point, 48 runs: from 6 s (60 atoms, 6 k-points) to 14 s (60 atoms, 2×2×2 k-mesh) on 16 vCPUs (AMD EPYC), summing to 8.0 min.", "r²SCAN DFPT permittivity and Born charges with their ground state (12 atoms, 63 k-points, further k-points of its own for the field's response): 10 s on 16 vCPUs (AMD EPYC).", "phono3py and FourPhonon, phonon Boltzmann transport with three-phonon scattering and randomly sampled four-phonon processes, after a fit of force constants to given forces (12 atoms, 686 three-phonon q-points): 3.3 min on 16 vCPUs (Intel Xeon).", "Together these used 4.8 vCPU-hours."]}}